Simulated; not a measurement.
{"formula": "GaAl2P3", "space_group": "Cc", "property": "spontaneous polarisation and its reversal", "method": {"name": "r²SCAN, with a search for a non-polar structure from which the Berry phase could be followed, at 0 K", "program": "The DFT code, with our own scripts for that search", "known_error": "The error of these figures isn't known, since our tests against measurement counted no such run."}, "notes": ["Of five far references that were found, DFT was given only the one that a learned potential, PET-OMat, chose after relaxing each itself. No value here is the potential's.", "The search can miss a real ferroelectric, as in our tests it did NaNO₂, which reverses by turning its groups.", "The remaining notes are on the crystal's structure and ground state.", "The gap in r²SCAN is typically 20 to 30% too narrow, by our tests."], "caution": "Some of these results are doubtful; see the notes after them.", "structure": {"cell": {"a": 6.702, "b": 11.606, "c": 6.701, "beta": 109.48}, "sites": [["Ga", "4a", 0, 0.083, 0], ["Al", "4a", 0.0002, 0.2499, 0.5001], ["Al", "4a", 0.4996, 0.0834, 0.5], ["P", "4a", 0.3749, 0.4168, 0.1252], ["P", "4a", 0.3752, 0.2503, 0.6251], ["P", "4a", 0.3749, 0.0834, 0.125]], "relaxed_in": "r²SCAN", "starting_structure": "a calculated one from the Alexandria database"}, "values": {"spontaneous_polarisation_μC_per_cm2": null, "switching_barrier_upper_bound_meV_per_atom": null, "polar_well_depth_upper_bound_meV_per_atom": null, "ideal_switching_field_upper_bound_MV_per_cm": null}, "ground_state": {"method": "r²SCAN", "program": "dft", "energy_above_hull_meV_per_atom": 3, "magnetic_order": "none"}, "notes_on_the_results": {"notes": ["This run failed a check, so its figures are only in these notes, as calculated, and aren't given as values. The non-polar structure that was found is so distant that, without a firm path to it, it says little of the polar well.", "No polarisation or barrier is given. The reference is a non-polar structure halfway to the reversed crystal, but it has no gap, or one under 0.15 eV, in r²SCAN (whose gaps are usually too narrow). Each atom is taken straight to a nearby place of its kind in the reversed copy, so routes on which a group turns far, and most on which layers slide, aren't tried.", "Relaxed with its symmetry held, the reference has space group P-1, and came out 613 meV per atom above the crystal.", "With its own axes and origin, it has a = 5.701 Å, b = 6.23 Å, c = 6.896 Å, alpha = 71.96°, beta = 85.32° and gamma = 75.14°, with Ga at 2i (0.3006, 0.2164, 0.2285), Al at 1a (0, 0, 0), Al at 1b (0, 0, 0.5), Al at 2i (0.37, 0.3388, 0.6965), P at 1c (0, 0.5, 0), P at 1d (0.5, 0, 0), P at 2i (0.0339, 0.6905, 0.2905) and P at 2i (0.3976, 0.7357, 0.5924).", "The reference lies so high that it says little of how firmly the crystal is polar, and no depth is given for the polar well.", "The search found only far references, which take a large shear, or a shift of over 1.2 Å for some atom or 0.56 Å as a root mean square. A real crystal may well not switch by so long a route."]}, "run_times": {"this_property": ["The learned potential PET-OMat, screening of polarisation-switching paths (12 atoms, 5 paths): 30 s on 4 vCPUs (AMD EPYC).", "r²SCAN relaxation, 2 runs (12 atoms): 17 s (48 k-points, 20 steps) and 20 s (200 k-points, 8 steps) on 16 vCPUs (AMD EPYC).", "r²SCAN single point (12 atoms, 420 k-points): 18 s on 16 vCPUs (AMD EPYC).", "Together these used 17 vCPU-minutes."]}}